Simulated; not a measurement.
{"formula": "TiFeSi", "space_group": "Amm2", "property": "Bader charges", "method": {"name": "r²SCAN, with Bader's analysis of the density", "program": "our DFT code", "known_error": "In our tests on over 100 crystals, our DFT code's and VASP's mean charges of an element differed by 0.01 e in the median, and by about 0.3 e at most, in perchlorates, where our DFT code's match a calculation with all the electrons."}, "notes": ["Sites are numbered by element in the order of the structure's list, and are given only where an element's atoms differ by 0.05 e or more.", "A Bader charge is not an oxidation state: in a salt it's usually smaller, and in an alloy it also counts how the atoms share the space.", "Our own script averages the atoms' charges, and gives any maximum of the density on a bond between two like atoms of a non-metal or metalloid to those atoms.", "Electrons between the atoms, as in an electride, count as an atom's unless the density has a maximum there.", "The remaining notes are on the crystal's structure and ground state.", "A non-collinear magnetic order, of which none was calculated, may be lower.", "r²SCAN can give a metal moments that are too large, or that the real one lacks, and can choose the wrong order."], "caution": "The crystal's structure or ground state is in some doubt; see the notes after the results.", "structure": {"cell": {"a": 3.334, "b": 11.167, "c": 6.374}, "sites": [["Ti", "2a", 0, 0, 0], ["Ti", "4d", 0, 0.2038, 0.3875], ["Fe", "2b", 0.5, 0, 0.3347], ["Fe", "4e", 0.5, 0.1276, 0.7146], ["Si", "2a", 0, 0, 0.5903], ["Si", "4e", 0.5, 0.1663, 0.0894]], "relaxed_in": "r²SCAN", "starting_structure": "a measured one from the Crystallography Open Database"}, "values": {"mean_charges_e": {"Ti": 1.38, "Fe": -0.33, "Si": -1.05}, "charges_of_unlike_sites_e": {"Si1": -0.65, "Si2": -1.25}, "mean_basin_volumes_Å3": {"Ti": 9.7, "Fe": 13.3, "Si": 16.5}}, "ground_state": {"method": "r²SCAN", "program": "our DFT code", "energy_above_hull_meV_per_atom": 0, "magnetic_order": "antiferromagnetic"}, "notes_on_the_results": {"notes": ["The remaining notes are on the crystal's structure and ground state.", "The crystal's structure is within 0.1 Å of space group P-62m.", "The crystal's relaxation began in space group Ima2 with 18 atoms in the primitive cell, and ended within 0.03 Å of the higher symmetry of space group Amm2.", "Learned potentials relaxed some other structures of this formula and put them higher, and DFT didn't calculate them, so one may still be lower."]}, "run_times": {"this_property": ["Our DFT code, r²SCAN single point with Bader charges (36 atoms, 216 k-points, spin-polarised): 5.0 min on 16 vCPUs (AMD EPYC)."]}}